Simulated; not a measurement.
{"formula": "La2Ni2Ga", "space_group": "Cmmm", "property": "plasma frequency and Fermi velocity", "method": {"name": "r²SCAN", "program": "The DFT code and BoltzTraP2 26.3.1", "known_error": "In our tests on 28 metals, its plasma frequencies missed the measured ones by 13% in the median and were mostly too high, most of all in the magnets Fe and FeSn, at 1.7 and 2.6 times the measured."}, "notes": ["BoltzTraP2 interpolated the bands from 335 irreducible k-points. The sums over the Fermi surface are at 300 K, without spin–orbit coupling. The plasma frequency is Drude's, unscreened. All electrons are taken to have one mean free path λ, which isn't calculated. Correlations that make electrons heavier are left out."], "caution": "The crystal's structure or ground state is in some doubt; see the notes after the results.", "structure": {"cell": {"a": 3.951, "b": 13.929, "c": 3.907}, "sites": [["La", "4i", 0, 0.1292, 0], ["Ni", "4j", 0, 0.3032, 0.5], ["Ga", "2c", 0.5, 0, 0.5]], "relaxed_in": "r²SCAN", "starting_structure": "a calculated one from the Alexandria database"}, "values": {"plasma_frequency_eV": 3.94, "rms_fermi_velocity_1e5_m_per_s": 4.6, "resistivity_times_mean_free_path_1e-16_ohm_m2": 15.3, "lowest_plasma_frequency_eV": 2.73, "highest_plasma_frequency_eV": 4.68, "resistivity_times_mean_free_path_along_best_axis_1e-16_ohm_m2": 11.2, "resistivity_times_mean_free_path_along_worst_axis_1e-16_ohm_m2": 29.1}, "ground_state": {"method": "r²SCAN", "program": "dft", "energy_above_hull_meV_per_atom": 41, "magnetic_order": "none"}, "notes_on_the_results": {"notes": ["The plasma frequency is 4.68 eV along a, 4.13 along c and 2.73 along b, with a root mean square of 3.94. On their own k-mesh, these sums have 0.60 states per eV and atom at the Fermi level.", "The resistivity times λ is 11.2 × 10⁻¹⁶ Ω m² along a, 13.8 along c and 29.1 along b, with a harmonic mean of 15.3.", "The remaining notes are on the crystal's structure and ground state.", "Another structure of this formula, one from Alexandria in space group C2/c, lies 29 meV per atom below the crystal."]}, "run_times": {"this_property": ["r²SCAN single point with band energies, 3 runs (5 atoms, 400 k-points): from 13 s (bands at 320 k-points) to 19 s (bands at 335 k-points) on 4 vCPUs, summing to 47 s.", "BoltzTraP2, band interpolation and Boltzmann transport, 2 runs (5 atoms, 5 bands): 4 s (132 irreducible k-points) and 5 s (335 irreducible k-points) on 4 vCPUs (AMD EPYC).", "Together these used 3.7 vCPU-minutes."]}}